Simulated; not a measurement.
{"formula": "Li2O", "space_group": "Fm-3m", "property": "point defect", "of": {"defect": "Li vacancy"}, "method": {"name": "r²SCAN supercell at one k-point, searched from several starting structures in PBEsol, corrected for its size, and set against HSE06's band edges", "program": "VASP 6.6.1, with our DFT code for the band edges and the permittivity, and pydefect 0.10.1 for the correction", "known_error": "This sort of defect wasn't checked systematically, but donors' levels deeper than 0.1 eV were 0.4 eV from measured ones on average, and anion vacancies' 0.6 eV, and localised holes were up to 0.8 eV too deep; formation energies were 0.5 eV off for Schottky and Frenkel pairs, nearly all in halides, and a like calculation of neutral oxygen vacancies was 0.8 eV off."}, "notes": ["Charges from +1 to −1 were calculated, in a supercell of 81 atoms whose images lie 9.7 Å apart. There, at one mean-value k-point, away from Γ, VASP relaxed seven defect structures with PBEsol, and then, with r²SCAN, the best at each charge that the defect held. A relaxation stops, often at its first step in the second functional, once it is predicted to gain under 4 meV more in the first or 8 meV in the second, and that gain is counted. One that runs out of steps may have up to 50 meV left. The size correction (after Kumagai and Oba) uses a static permittivity of 7.0.", "The remaining notes are on the crystal's structure and ground state.", "The gap in r²SCAN is typically 20 to 30% too narrow, by our tests."], "caution": "Some of these results are doubtful; see the notes after them.", "values": {"host_band_gap_eV": 6.66, "stable_charges": [0, -1], "further_charges_may_be_stable": true, "transition_levels": [{"charges": "0/-1", "above_valence_band_eV": 1.6, "below_conduction_band_eV": 5.05, "kind": "hole localised at the defect"}], "formation_energy_with_fermi_level_at_valence_band_top_eV": {"0": 1.07, "-1": 2.67}, "formation_energy_with_fermi_level_in_mid_gap_eV": -0.66, "growth_for_these_energies": {"favours_the_defect": "most", "chemical_potentials_from_elements_at_0_K_eV": {"Li": -2.42}, "in_equilibrium_with": ["O₂ gas at 1000 K and 1 bar"]}, "opposite_growth": {"chemical_potentials_from_elements_at_0_K_eV": {"Li": 0.0}, "in_equilibrium_with": ["elemental Li"], "adds_to_formation_energy_eV": 2.42}, "unpaired_electrons": {"0": 1, "-1": 0}, "capture_of_a_carrier": {"charge_before": 0, "captures": "electron", "zero_phonon_line_eV": 5.05, "relaxation_energy_eV": 1.17, "mean_phonon_energy_meV": 75, "huang_rhys_factor": 15.7, "classical_barrier_to_nonradiative_capture_eV": 3.21, "emission_peak_if_radiative_eV": 3.88, "emission_width_at_300_K_eV": 0.74}}, "structure": {"cell": {"a": 4.573}, "sites": [["Li", "8c", 0.25, 0.25, 0.25], ["O", "4a", 0, 0, 0]], "relaxed_in": "r²SCAN", "starting_structure": "a measured one from the Crystallography Open Database"}, "ground_state": {"method": "r²SCAN", "program": "our DFT code", "energy_above_hull_meV_per_atom": 0, "magnetic_order": "none"}, "notes_on_the_results": {"notes": ["Aligned by the mean electrostatic potential, HSE06's valence-band top lies 0.82 eV below r²SCAN's, and its conduction-band bottom 0.08 eV above r²SCAN's, whose gap is 5.76 eV with the supercell's settings. Unless it is said below, a deep level stays put while those edges move, so its depth changes by that edge's shift.", "At the level (0/−1) the hole is localised on a single O (one with 7 Li neighbours). Its energy is taken from the orbital that it empties, in the distorted cell with that orbital filled, since r²SCAN would spread it out, and moves with the valence-band top from r²SCAN to HSE06. It isn't known whether the defect can turn positive, since no starting structure put a second hole into the first one's distortion.", "At a charge of −1, its 4 nearest O (at first 1.98 Å away) move about 0.1 Å outwards, and its 6 nearest Li (at first 2.29 Å away) move about 0.25 Å inwards. At a charge of 0 the defect has the localised hole. 74% of its orbital is on one O. The O's 7 bonds to Li, of 1.89 to 1.93 Å, lengthen by between 0.10 and 0.17 Å.", "At a charge of 0 the defect can capture an electron from the conduction-band bottom, which frees 5.05 eV. The atoms then move, by 1.2 amu^½ Å in mass-weighted distance, and give 1.17 eV to phonons, so the emission peaks at 3.88 eV. Of that relaxation, 0.50 eV is the correction for the cell's size, mostly for the ions' polarisation beyond it. The motion and its forces are only those within the cell. By the forces that set off that motion, the phonons' mean energy is 75 meV, and so the Huang–Rhys factor is 16. That makes the band 0.70 eV wide at half its height in the cold, and 0.74 eV at 300 K. The two states' parabolas cross 3.2 eV up, which is the classical barrier to capture without light. Any error in HSE06's gap passes into these energies. Stiff modes rule the phonons' mean energy, so the Huang–Rhys factor is a lower bound. In our tests in GaN, this method's emission peaks were 0.15 to 0.9 eV too low.", "By this method a hole also traps itself in the perfect crystal, by 0.48 eV, so no more than the rest of its depth binds it to the defect.", "O₂ is taken as no richer than at 1000 K and 1 bar, and all else is at 0 K. With the Fermi level less than 3.98 eV below the conduction-band bottom its energy is below zero, so it would form until it had pushed the Fermi level back.", "HSE06 often makes so wide a gap too narrow, by a few tenths of an eV or, in the widest, by over 2 eV, so levels may lie further from one edge or both than is given, and one just inside the true gap may be missed. The edges' error also passes into the formation energies of charged states, and of those with a shallow or localised carrier."]}, "run_times": {"this_property": ["Our DFT code, r²SCAN single point (3 atoms, 7×7×7 k-mesh): 1 s on 4 vCPUs (AMD EPYC).", "Our DFT code, HSE06 single point with band energies (3 atoms, 6×6×6 k-mesh, bands at 1 k-point): 3 s on 16 vCPUs (Intel Xeon).", "Our DFT code, r²SCAN single point with band energies (3 atoms, 9×9×9 k-mesh, bands at 4 k-points): 1 s on 4 vCPUs (AMD EPYC).", "Our DFT code, r²SCAN DFPT Γ-point phonons, permittivity and Born charges with their ground state (3 atoms, 7×7×7 k-mesh): 3 s on 4 vCPUs (AMD EPYC).", "pydefect, finite-size charge corrections, 9 runs: 2 to 3 s each on 4 vCPUs, summing to 25 s.", "Its runs, timed or not, include those on the perfect crystal, and any on an element, but not those behind its hull of competing phases."]}}